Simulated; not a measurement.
{"formula": "Zr4GeSb", "space_group": "P4/mcc", "property": "electric field gradients and quadrupole couplings", "method": {"name": "r²SCAN", "program": "dft", "known_error": "In our tests on 74 crystals, 83 quadrupole couplings of various elements lay typically 10% from the measured ones, and within 25% four times in five, though small ones can be far off."}, "notes": ["The gradients are for atoms at rest. Vzz is the tensor's principal value of largest size. A coupling is the size of eQVzz/h, for the isotope's tabulated quadrupole moment Q (Stone, IAEA, INDC(NDS)-0833, 2021).", "Spin–orbit coupling is left out, which can move the gradients at and beside Sb. In our tests it moved some heavy elements' by next to nothing, and Bi's in Bi₂Se₃ by over half."], "caution": "Some of these results are doubtful; see the notes after them.", "values": {"sites": {"Zr": {"Vzz_1e21_V_per_m2": 1.5, "asymmetry": 0.29, "isotope": "91Zr", "quadrupole_coupling_size_MHz": 6.39, "highest_NQR_line_MHz": 1.89}, "Ge": {"Vzz_1e21_V_per_m2": 13.1, "asymmetry": 0.0, "isotope": "73Ge", "quadrupole_coupling_size_MHz": 62.3, "highest_NQR_line_MHz": 10.4}, "Sb": {"Vzz_1e21_V_per_m2": 25.8, "asymmetry": 0.0, "Vzz_axis": "along c (towards a neighbouring Sb)", "isotope": "121Sb", "quadrupole_coupling_size_MHz": 339, "highest_NQR_line_MHz": 102}}}, "structure": {"cell": {"a": 6.736, "c": 5.657}, "sites": [["Zr", "8m", 0.1452, 0.3359, 0], ["Ge", "2a", 0, 0, 0.25], ["Sb", "2c", 0.5, 0.5, 0.25]], "relaxed_in": "r²SCAN", "starting_structure": "a calculated one from the Alexandria database"}, "ground_state": {"method": "r²SCAN", "program": "dft", "energy_above_hull_meV_per_atom": 86, "magnetic_order": "none"}, "notes_on_the_results": {"notes": ["By Löwdin's projections, Sb's p orbital along the axis of Vzz holds 1.00 electrons, and the two across it 1.31 each on average. These counts move charge from anions to cations, so they compare only between sites with like neighbours, and to about 0.03 electron. In our tests such counts followed large changes of a gradient, but not always those of about 10%.", "At Zr and Ge, a coarser mesh of k-points may change the gradient by up to a quarter, or by 0.04 × 10²¹ V/m² where it is small."]}, "run_times": {"this_property": ["r²SCAN single point with electric field gradients (12 atoms, 768 k-points): 11 s on 16 vCPUs (AMD EPYC).", "r²SCAN single point with electric field gradients (12 atoms, 360 k-points): 27 s on 4 vCPUs (Intel Xeon).", "r²SCAN single point (12 atoms, 360 k-points): 40 s on 4 vCPUs (Intel Xeon).", "Together these used 7.4 vCPU-minutes."]}}